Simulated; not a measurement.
{"formula": "K3NiF6", "space_group": "I4/m", "property": "relaxed structure and formation energy", "method": {"name": "r²SCAN+U (U = 2.4 eV on Ni)", "program": "dft", "known_error": "On oxides and halides with a U in our tests, it missed measured formation enthalpies by 0.03 eV per atom and volumes by 1% on average. Its competing phases and elements may have used any of our builds. Put on one zero, their energies agreed within 0.13 meV per atom in nine of ten, but about one magnetic run in fifty ended in another state."}, "notes": ["A learned potential took the relaxation's first steps, and DFT finished it. No distortion of lower symmetry was looked for, except any that an order of spins or orbitals brings, so the crystal may be unstable against one.", "The hull is built from a list of measured and predicted phases of these elements, in the same method. Most of those were relaxed by a learned potential and then loosely by DFT, which in a few left the potential's cell as it was.", "The energies of the metals with a U, and of O₂, F₂ and Cl₂, each have a shift that is fitted to measured formation enthalpies.", "In our tests on fluorides of Cr and Co, the method favoured the metal's higher valence by about 0.2 eV per metal atom, which bears on the energy above the hull.", "A label such as K1 counts that element's sites, in the structure's order.", "The formation energy is relative to bcc K, Ni's fitted energy and F₂'s fitted energy.", "Its gap is called direct or indirect in the zone of the magnetic cell, which is twice as large as the crystal's primitive cell and folds its bands.", "In our tests on five chlorides and bromides, the gap in r²SCAN with a U was up to 1.5 eV too narrow. We have tested no fluoride, whose gap may be several eV too narrow.", "r²SCAN+U can choose the wrong magnetic order, or give one to a crystal that really has none."], "caution": "Some of these results are doubtful; see the notes after them.", "values": {"formation_energy_eV_per_atom": -2.64, "energy_above_hull_meV_per_atom": 3, "band_gap_eV": 1.4, "gap_is_direct": false, "least_direct_gap_eV": 1.44, "density_g_per_cm3": 3.08, "volume_Å3_per_atom": 15.64, "magnetic_order": "antiferromagnetic", "kind_of_order_is_decided_in_this_method": true, "net_moment_μB_per_formula_unit": 0.0, "dimensions_of_bonding": 3, "is_polar": false, "nearest_neighbours_Å": {"Ni–F": 1.81, "K–F": 2.52}, "neighbours": {"K1": "6 F (2 at 2.52 and 4 at 2.53 Å) [KF₆ octahedron]", "K2": "8 F (4 at 2.72 and 4 at 2.95 Å)", "Ni": "6 F (4 at 1.81 and 2 at 2.01 Å) [NiF₆ octahedron, uneven bonds]", "F1": "1 Ni at 2.01 Å and 5 K (1 at 2.52 and 4 at 2.95 Å)", "F2": "1 Ni at 1.81 Å and 3 K (1 at 2.53 and 2 at 2.72 Å)"}, "shortest_distances_of_other_pairs_Å": {"K–K": 3.71, "K–Ni": 3.71}, "lowest_mixture_of_other_formulas": [{"formula": "K2NiF6", "space_group": "Fm-3m", "share_of_atoms": 0.45, "formation_energy_eV_per_atom": -2.417, "structure_is_from": "the Materials Project"}, {"formula": "K2NiF4", "space_group": "I4/mmm", "share_of_atoms": 0.35, "formation_energy_eV_per_atom": -2.765, "structure_is_from": "the Materials Project"}, {"formula": "KF", "space_group": "Fm-3m", "share_of_atoms": 0.2, "formation_energy_eV_per_atom": -2.939, "structure_is_from": "the Materials Project"}], "energy_above_that_mixture_meV_per_atom": 3}, "structure": {"cell": {"a": 5.874, "c": 9.064}, "sites": [["K", "2a", 0, 0, 0], ["K", "4d", 0, 0.5, 0.25], ["Ni", "2b", 0, 0, 0.5], ["F", "4e", 0, 0, 0.2778], ["F", "8h", 0.2201, 0.3695, 0]], "relaxed_in": "r²SCAN+U (U = 2.4 eV on Ni)", "before_relaxation": {"source": "a calculated one from the Open Quantum Materials Database", "space_group": "I4/m", "cell": {"a": 5.738, "c": 8.942}, "sites": [["K", "2a", 0, 0, 0], ["K", "4d", 0, 0.5, 0.25], ["Ni", "2b", 0, 0, 0.5], ["F", "4e", 0, 0, 0.2736], ["F", "8h", 0.2114, 0.3689, 0]]}}, "notes_on_the_results": {"notes": ["Another structure of this formula, one built by analogy with a form of Na₃NiF₆, in space group P2_1/c, lies 1 meV per atom above the crystal, which counts as a tie, and has nearly the same volume.", "Occupations of the d shells' natural orbitals, out of 1 for each spin, with U = 2.4 eV on Ni: Ni, majority 1.00 × 3, 0.99, 0.45 and minority 1.00 × 3, 0.31, 0.21.", "The electrons with a U may settle in several states, and this is the lowest that a search found in this cell."]}, "run_times": {"relaxation_and_ground_state": ["The learned potential PET-OMat, first guess at the structure, which DFT may not use (10 atoms): 10 s on 4 vCPUs (AMD EPYC).", "r²SCAN+U single point, 19 runs: from 11 s (10 atoms, 48 k-points, light settings) to 74 s (10 atoms, 60 k-points, spin-polarised) on 4 vCPUs (Intel Xeon), summing to 9.2 min.", "r²SCAN+U single point, 14 runs (spin-polarised): from 6 s (20 atoms, 24 k-points, light settings) to 22 s (20 atoms, 126 k-points) on 16 vCPUs (AMD EPYC), summing to 2.6 min.", "r²SCAN+U search for the lowest filling of the orbitals, 5 runs (spin-polarised, light settings): from 39 s (20 atoms, 8 k-points) to 5.5 min (10 atoms, 3×3×3 k-mesh) on 4 vCPUs (Intel Xeon), summing to 18 min.", "r²SCAN+U relaxation (10 atoms, 4×4×4 k-mesh, spin-polarised, 13 steps): 2.6 min on 4 vCPUs (Intel Xeon).", "r²SCAN+U relaxation, 6 runs (spin-polarised): from 8 s (20 atoms, 32 k-points, 2 steps) to 31 s (10 atoms, 252 k-points, 2 steps) on 16 vCPUs (AMD EPYC), summing to 1.7 min.", "r²SCAN+U single point with band energies, 2 runs (20 atoms, 128 k-points, spin-polarised): 15 s (bands at 36 k-points) and 18 s (bands at 77 k-points) on 16 vCPUs (AMD EPYC).", "Together these used 3.3 vCPU-hours."]}}